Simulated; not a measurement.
{"formula": "RbSnSbTe3", "space_group": "P2_1/m", "property": "spin–orbit splittings at the band edges", "method": {"name": "r²SCAN with spin–orbit coupling", "program": "dft", "known_error": "In our tests on 11 semiconductors with no atom heavier than tellurium, r²SCAN's split-off energies were typically 5% under the measured ones (in Carrier and Wei, arXiv:cond-mat/0403409), while its gaps are usually too narrow, and its spin splittings have had only one test against measurement (Sakano et al., arXiv:1205.3005)."}, "notes": ["The bands, and so the gap, were made self-consistent with spin–orbit coupling, with no atom moved.", "The crystal has an inversion, which with time reversal keeps every level twofold, so no band's spins are split.", "Coordinates of k are in the reciprocal axes of the conventional cell.", "The remaining notes are on the crystal's structure and ground state.", "Without spin–orbit coupling, a narrow gap in r²SCAN+rVV10 of a compound of Sb, Te, Hg or Tl can be too wide as well as too narrow.", "With spin–orbit coupling a gap in r²SCAN+rVV10 is usually too narrow, so it needn't be nearer the real one than the gap without."], "values": {"r²SCAN_gap_without_the_coupling_eV": 0.85, "r²SCAN_gap_with_the_coupling_eV": 0.66, "valence_top_at": "Γ", "conduction_bottom_at": "zone-boundary point k = (0, 0, 0.5)", "valence_spin_splitting_meV": 0, "valence_spin_splitting_coefficient_α_eV_Å": 0, "conduction_spin_splitting_meV": 0, "conduction_spin_splitting_coefficient_α_eV_Å": 0}, "structure": {"cell": {"a": 9.381, "b": 4.382, "c": 11.751, "beta": 109.91}, "sites": [["Rb", "2e", 0.2266, 0.25, 0.275], ["Sn", "2e", 0.1282, 0.25, 0.5524], ["Sb", "2e", 0.6337, 0.25, 0.1536], ["Te", "2e", 0.1192, 0.25, 0.7935], ["Te", "2e", 0.6076, 0.25, 0.8968], ["Te", "2e", 0.6501, 0.25, 0.4289]], "relaxed_in": "r²SCAN+rVV10", "starting_structure": "a calculated one from the Alexandria database"}, "ground_state": {"method": "r²SCAN+rVV10", "program": "dft", "energy_above_hull_meV_per_atom": 12, "magnetic_order": "none"}, "notes_on_the_results": {"notes": ["Without the coupling, the conduction edge at the zone-boundary point k = (0, 0, 0.5) has three levels within 394 meV. With it, the second pair of levels there lies 514 meV higher than the first, and the third 646 meV higher. The closest fit to one threefold level has a split-off energy of 470 meV. That doesn't count as a value, since levels so far apart may be unrelated, and fit by chance.", "Without the coupling, the valence edge isn't a threefold level that lies clear of the other bands, so it gets no split-off energy."]}, "run_times": {"this_property": ["r²SCAN single point, 2 runs (12 atoms): 5 s (24 k-points) and 12 s (96 k-points) on 4 vCPUs (AMD EPYC).", "r²SCAN single point with band energies (12 atoms, 48 k-points, bands at 97 k-points): 14 s on 16 vCPUs (Intel Xeon).", "r²SCAN single point with band energies, 2 runs (12 atoms, 48 k-points): 10 s (bands at 11 k-points) and 20 s (bands at 21 k-points) on 4 vCPUs (AMD EPYC).", "r²SCAN+SOC single point with band energies (12 atoms, 36 k-points, with a search for the band edges over many further k-points): 22 s on 16 vCPUs (Intel Xeon).", "Together these used 13 vCPU-minutes."]}}